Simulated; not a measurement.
{"step": "AlH(N(CH3)2)2* → Al(N(CH3)2)2* + H*", "face": "CoAl(110)", "about": "Part of a network of reactions for the thermal atomic layer deposition of CoAl on itself. The slab was cut from the crystal at rev-vdW-DF2's lattice (a = 2.839 Å), and is 6.2 Å thick, with its lowest 50% of atoms held and Al and Co outermost. It's the face that NiAl and RhAl have lowest in rev-vdW-DF2, and its surface energy is 5% above that of CoAl's own lowest, (210), at the middle of the film's range of chemical potentials. In rev-vdW-DF2's tests of this slab with Cl, CO and an adatom, a finer k-mesh than the energies' moved an energy of adsorption by up to 0.02 eV (0.8%), a wider cell (where the site was the same) by 0.006 eV (0.3%), and more held layers by 0.04 eV (1.9%), where the percentages are of those energies' mean size. The clean slab has no moment in rev-vdW-DF2, but r²SCAN+rVV10 has a magnetic state that is 41 meV an atom lower, which isn't used.", "method": "Plane-wave PAW DFT in our DFT code. rev-vdW-DF2 made the structures and vibrations, from starts that learned potentials proposed, and r²SCAN+rVV10, optB88-vdW and RPBE are single points on those structures. optB88-vdW is close kin to rev-vdW-DF2, so their agreement shows little, and RPBE has no dispersion, so it binds large fragments too weakly. A star marks what is adsorbed. Each fragment is alone in its cell on a clean face, where a film that grows is crowded and rough. Energies are electronic, with no zero-point energy unless they say so. The slab is Al32Co32, with its lowest 32 atoms held, in a cell of 0.91 nm² by 25 Å, with a dipole correction. Its k-mesh is 2×2 shifted for structures and 3×3 shifted for energies, which are extrapolated from a Gaussian smearing of 0.2 eV. Each energy had a search for lower electronic states. rev-vdW-DF2's also tested for a magnet, and the other methods have spin only where it found one. Wavenumbers are with the slab held still, so by the reduced mass the stretch of a bond to one of its atoms is too low, by up to about half where that atom is much the lighter. Reactants and products are each at their lowest found, and apart, from runs that aren't among those timed here. Free molecules and solids were relaxed in rev-vdW-DF2 too, in cells and meshes of their own, and each method has one cutoff for them and the slab. Atoms count as bonded within 1.22 times the sum of their covalent radii plus 0.1 Å, and hollows of different stacking aren't told apart.", "search": "The learned potential PET-MAD began 18 scans and 40 guesses with the bonds half made, and refined the lowest, which it also tried at 24 other places. Another learned potential climbed from 32 copies of the lowest tops. DFT tried 4 of the lowest paths, and a lower one may exist. Moves between sites and conformers are taken to be faster than the step. One calculator jumped between all these structures, which is the likely cause of any warning on its trajectory's energy.", "known_errors": ["Against 15 barriers of small molecules on Ru, Rh, Ir and NiAl, derived from measurements (three are those of functionals that match molecular beams, one of them RPBE), the mean absolute error was 0.41 eV (46% of the mean size) in rev-vdW-DF2, 0.50 (55%) in r²SCAN+rVV10, 0.35 (39%) in optB88-vdW and 0.16 (18%) in RPBE. On average rev-vdW-DF2 put the 7 from the gas 0.56 eV (77%) too low, the 5 splittings on the surface 0.29 eV (31%) too low and the 3 recombinations 0.28 eV (22%) too high. In rev-vdW-DF2, 29 differences between them of over 0.2 eV (0.87 on average) were 58% off, and 86% had the right sign. So rev-vdW-DF2 missed our pass mark (0.2 eV and 25%, with differences under 50% off and 85% right in sign). RPBE met it. Trends between faces are barely tested. No measured case had a halogen, a precursor or a large ligand, or was on Mo or a silicide.", "In all 26 whole reactions that were checked against tabulated enthalpies (of metal halides, carbonyls and RuO₄), all four methods put the way from the gaseous precursor to the film too far uphill, by a mean 1.6 to 1.9 eV a molecule (47% to 57% of the mean size). Their spread doesn't show this error, and how it's shared among the steps is unknown.", "A random 162 steps were searched again on PET-MAD alone, about three times as hard and from another seed. In rev-vdW-DF2 its top was over 0.1 eV lower (about 14% of a typical barrier) in 24, and that much higher in 11. Only 10 of the lower ones were converged saddles that lead to the products, and those were at most 0.5 eV lower.", "As a test of the program alone, VASP made r²SCAN+rVV10 single points on the same structures for 1099 steps of smaller fragments without spin. Its barriers differed from our DFT code's by a mean 0.004 eV (0.6% of their mean size), and by at most 0.03."], "outcome": "The top is a saddle that was converged on DFT's forces, with a negative curvature along its mode. DFT relaxations from its two sides gave the structures before and after it. Those could stop at 0.05 eV/Å, so either may be a shelf and no true minimum.", "top_above_the_reactants_eV": {"rev-vdW-DF2": 0.09, "r²SCAN+rVV10": 0.12, "optB88-vdW": 0.11, "RPBE": 0.07, "range": "0.05 eV, of values near zero (0.03 eV without RPBE)"}, "top_above_the_free_molecule_eV": {"rev-vdW-DF2": -3.21, "r²SCAN+rVV10": -3.49, "optB88-vdW": -3.16, "RPBE": -1.74, "range": "1.75 eV, 60% of their mean size (0.33 eV without RPBE)", "signs": "agree"}, "reaction_energy_eV": {"rev-vdW-DF2": 0.04, "r²SCAN+rVV10": 0.11, "optB88-vdW": 0.07, "RPBE": 0.0, "range": "0.11 eV, of values near zero (0.07 eV without RPBE)", "signs": "too near zero to tell"}, "rates": {"about": "By transition-state theory, at kT/h over the highest in free energy of the top and the two sides, with no tunnelling, diffusion or count of equivalent paths. Where two fragments meet, a constant is per site, and is to be multiplied by both coverages. The adsorbate's atoms vibrate harmonically on a rigid slab, with imaginary modes and those under 50 cm⁻¹ raised to that, which understates the entropy of what is loosely bound.", "°C": [200, 300, 400], "forward": {"rev-vdW-DF2_zero_point_change_to_the_top_eV": -0.08, "rev-vdW-DF2_prefactor_over_the_top_at_300_°C_per_s": "2.5e+13", "log10_rate_constant_per_s": {"rev-vdW-DF2": [13.0, 13.1, 13.1], "r²SCAN+rVV10": [12.7, 13.0, 13.1], "optB88-vdW": [12.9, 13.1, 13.1], "RPBE": [13.0, 13.1, 13.1], "range": [0.3, 0.1, 0.0], "range_without_RPBE": [0.3, 0.1, 0.0]}}, "backward": {"rev-vdW-DF2_zero_point_change_to_the_top_eV": -0.03, "rev-vdW-DF2_prefactor_over_the_top_at_300_°C_per_s": "8.3e+12", "log10_rate_constant_per_s": {"rev-vdW-DF2": [12.5, 12.6, 12.6], "r²SCAN+rVV10": [13.0, 13.1, 13.1], "optB88-vdW": [12.7, 12.8, 12.8], "RPBE": [12.0, 12.2, 12.3], "range": [1.0, 0.9, 0.8], "range_without_RPBE": [0.5, 0.5, 0.5]}}, "from_the_gas": {"about": "Of an ideal gas that is trapped at every collision, and then either leaves or takes this step, on 15 sites a nm².", "collisions_per_site_and_s_at_10_Pa": [7500.0, 6800.0, 6300.0], "log10_chance_per_collision": {"rev-vdW-DF2": [0.0, 0.0, 0.0], "r²SCAN+rVV10": [0.0, 0.0, 0.0], "optB88-vdW": [0.0, 0.0, 0.0], "RPBE": [0.0, 0.0, 0.0], "range": [0.0, 0.0, 0.0], "range_without_RPBE": [0.0, 0.0, 0.0]}}}, "in_rev-vdW-DF2": {"apart": {"AlH(N(CH3)2)2*": "Al to 2 Al and 2 Co; N to 1 Al (×2); H to 1 Co", "Al(N(CH3)2)2*": "Al to 2 Al and 2 Co; N to 1 Al (×2)", "H*": "H to 2 Co"}, "along_the_path": {"before": {"eV_against_the_top_on_the_structures_mesh": -0.09, "parting_Al1–H20_Å": 1.89, "bonded": "Al to 2 Al and 2 Co; N to 1 Al (×2); H to 1 Co"}, "top": {"eV_against_the_top_on_the_structures_mesh": 0.0, "parting_Al1–H20_Å": 2.44, "bonded": "Al to 2 Al and 2 Co; N to 1 Al (×2); H to 1 Co"}, "after": {"eV_against_the_top_on_the_structures_mesh": -0.08, "parting_Al1–H20_Å": 3.02, "bonded": "Al to 2 Al and 2 Co; N to 1 Al (×2); H to 2 Co"}}, "at_the_top": {"bonds_to_the_slab_Å": {"Al1–Co(s)": [2.38, 2.4], "Al1–Al(s)": [2.61, 2.61], "N6–Al(s)": [2.26], "N15–Al(s)": [2.27], "H20–Co(s)": [1.54]}, "own_bonds_Å": {"Al1–N6": 1.89, "C2–N6": 1.47, "N6–C7": 1.47, "Al1–N15": 1.89, "C11–N15": 1.47, "N15–C16": 1.47}, "bader_charge_e": 0.0, "bader_charges_e": {"Al1": 2.04, "C2": 0.31, "N6": -1.47, "C7": 0.3, "C11": 0.31, "N15": -1.47, "C16": 0.31}, "work_function_eV": {"clean": 5.0, "with_it": 3.76}, "d_band_centre_of_the_bonded_atoms_when_clean_eV": -0.72, "largest_move_of_a_slab_atom_Å": 0.28, "wavenumbers_cm-1": "500i 81 82 90 101 116 138 162 182 187 190 224 239 246 253 262 288 324 376 392 403 518 600 907 909 1025 1026 1074 1075 1105 1106 1127 1129 1212 1215 1380 1381 1405 1408 1417 1418 1432 1433 1435 1436 1448 1450 1697 2878 2879 2881 2884 2928 2930 2934 2934 2978 2978 2986 2987", "structure_Å": "Al1 0.00 0.00 1.76; C2 -1.13 2.33 3.14; H3 -1.99 3.02 3.03; H4 -0.25 2.83 2.69; H5 -0.93 2.19 4.21; N6 -1.40 1.05 2.47; C7 -2.52 0.38 3.16; H8 -2.70 -0.61 2.72; H9 -2.31 0.26 4.23; H10 -3.45 0.98 3.05; C11 2.57 -0.28 3.14; H12 2.37 -0.14 4.22; H13 2.74 0.71 2.69; H14 3.50 -0.87 3.03; N15 1.45 -0.97 2.48; C16 1.21 -2.25 3.16; H17 0.33 -2.75 2.72; H18 2.08 -2.92 3.05; H19 1.02 -2.09 4.24; H20 1.35 1.93 1.11; Al(s) 1.74 -1.22 0.24; Al(s) -1.74 1.24 0.25; Co(s) -0.79 -1.12 -0.20; Co(s) 0.84 1.19 -0.15"}}, "notes": ["No barrier was sought between the gas and its adsorbed state."], "run_times": ["a search for a fragment's poses with the learned potential PET-MAD (84 atoms): 912 s on 16 vCPUs (AMD EPYC).", "a search for a step's saddles with the learned potential PET-MAD (84 atoms): 841 s on 16 vCPUs (AMD EPYC).", "rev-vdW-DF2 search for a saddle and its ends in our DFT code, with the learned potential PET-MAD choosing the steps, 2 runs (84 atoms): 207 to 592 s each on 16 vCPUs (AMD EPYC, Intel Xeon).", "rev-vdW-DF2 relaxation of a slab in our DFT code (64 atoms): 17 s on 16 vCPUs (AMD EPYC).", "rev-vdW-DF2 single point on a slab in our DFT code, with a search for lower electronic states, 3 runs (64 to 84 atoms): 11 to 310 s each on 16 vCPUs (AMD EPYC, Intel Xeon).", "r²SCAN+rVV10 single point on a slab in our DFT code, with a search for lower electronic states, 2 runs (64 to 84 atoms): 66 to 112 s each on 16 vCPUs (AMD EPYC).", "optB88-vdW single point on a slab in our DFT code, with a search for lower electronic states, 2 runs (64 to 84 atoms): 23 to 48 s each on 16 vCPUs (AMD EPYC, Intel Xeon).", "RPBE single point on a slab in our DFT code, with a search for lower electronic states, 2 runs (64 to 84 atoms): 18 to 33 s each on 16 vCPUs (AMD EPYC).", "searches for saddles and their ends with a learned potential, and not DFT (84 atoms): 16 s on one shared H100.", "rev-vdW-DF2 force constants of an adsorbate by finite differences in our DFT code, 4 runs (84 atoms): 418 to 526 s each on 16 vCPUs (AMD EPYC)."]}